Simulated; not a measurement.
{"material": "amorphous SiO₂/largely crystalline HfO₂ with an oxide layer of 75% Sn and 25% W", "family": "dipole layers between amorphous silica and largely crystalline hafnia", "design": {"dopant": "Sn", "codopant": "W", "share": 25}, "added_cations_1e14_per_cm2": {"Sn": 5.44, "W": 1.81}, "method": "Learned potentials made this structure. NEP89 quenched the two films, and PET-MAD relaxed them, and then, with every mass set to 25 u, melted the middle of the stack at 5000 K, held it at 3200 K for 4.5 ps, cooled it to 1400 K in 9 ps and then to 100 K, and relaxed it. r²SCAN at 500 eV (PAW, Γ point, dipole correction) then relaxed it for up to 12 steps, towards 0.12 eV/Å. Atoms tagged 0 stayed where the potentials put them, and those tagged 2 moved as one body. The undoped stacks' and crystalline oxides' values were calculated beforehand in the DFT code, with the same PAW files. A threshold shift is the vacuum step of a blank, which is the same stack with a layer of HfO₂, less this stack's.", "check_against_measurements": "This method missed its check: for six elements, differences between mean shifts were 0.32 V off, where 0.25 was allowed and predicting no change gives 0.44. That supports a large change's direction, and not its size. The other quantities are unchecked. No measured shift was compared for Sn. No measured shift was compared for W.", "limits": "There is no silicon channel, gate metal or fixed charge, and the layer was put at the interface by hand. The potentials have no explicit long-range electrostatics. PET-MAD's energies favour large dipoles more than r²SCAN's do, so it probably exaggerates differences between layers. The slab's free faces can set its gap. The melt's height is fixed by an assumed volume for each oxide, which the added thickness mostly repeats.", "note": "This is one small glass. Its step scatters from glass to glass by 0.6 to 1.2 V, depending on the layer, so only the mean of many is a prediction. A state's shares are as the DFT code divides it among the atoms, and another division would give other shares.", "zero_of_the_shifts": "The blank only adds HfO₂ to HfO₂, which should shift nothing, yet its vacuum step lies 0.26 ± 0.05 V from that of the stack with no layer, for an unknown cause. So the zero of these shifts is unsure by about that much, and those from the blank were mostly more negative than the measured ones. This layer's mean shift is negative from the blank and positive from the stack with no layer, so the calculation doesn't show which way it moves a threshold.", "threshold_shift_of_all_cells_V": {"mean": -0.111, "standard_error": 0.076, "cells": 116, "mean_from_the_stack_with_no_layer": 0.153}, "left_out_of_the_mean_because": "the gap was under 0.2 eV", "r2SCAN": {"vacuum_step_hafnia_less_silica_eV": -0.837, "slab_gap_eV": 0.035, "highest_filled_state_shares": {"O": 0.85, "Si": 0.0, "Hf": 0.04, "W": 0.0, "Sn": 0.11}, "lowest_empty_state_shares": {"O": 0.66, "Si": 0.01, "Hf": 0.02, "W": 0.0, "Sn": 0.31}, "threshold_shift_V": -0.808, "largest_force_left_eV_per_angstrom": 0.109, "dopants": {"Sn": {"effective_coordination_number": 4.69, "oxygen_bond_angstrom": 2.033, "share_of_its_oxygens_on_Si": 0.31, "share_of_its_oxygens_on_Hf": 0.65}, "W": {"effective_coordination_number": 4.61, "oxygen_bond_angstrom": 1.846, "share_of_its_oxygens_on_Si": 0.0, "share_of_its_oxygens_on_Hf": 0.8}}, "Si_O_Si_bridges": 42, "oxygens_on_one_Si": 11, "O_O_bonds": 0}, "structure_from_the_learned_potentials": {"cell_angstrom": [10.5, 10.5, 30.0], "elements": "O Si Si O O Si Si O O Si O O Si O O O O O Si O O O O O O O O O Si O O Si O O O Si Si O O O Si O O O Si O O Si O O Si Si Si O Si O O O O Si O O Si Si Si O Si Si O O O O O O Hf O Hf Hf O O O O Hf Hf O Hf O O O O O O Hf Hf O O Hf Hf O O Hf O O Hf Hf O O O O Hf Hf O O Hf O O Hf O O O O O Hf O O Hf O Hf O Hf O O O O Hf O O O Hf O O O O Hf O O W O W O O O O O O O O Sn Sn O O O O Sn Sn O O O Sn Sn", "tags": "01110100000101101000111101010101000000001111011110100011100101011101100111221122212122111222121122112212222111121121112212121211122222121122112111111111111111111111111111", "positions_angstrom": [[0.079, 10.281, 7.818], [8.261, 3.146, 11.559], [8.578, 6.014, 12.236], [0.782, 3.526, 9.94], [1.404, 2.57, 7.614], [6.792, 3.607, 9.177], [5.028, 10.358, 7.182], [2.867, 2.865, 5.504], [10.083, 4.404, 7.838], [9.795, 4.608, 6.226], [2.537, 8.238, 8.586], [8.172, 3.209, 9.927], [1.362, 2.436, 5.993], [9.332, 9.1, 12.048], [4.22, 8.95, 11.15], [9.0, 10.304, 5.659], [8.171, 7.054, 11.02], [5.268, 10.115, 8.761], [1.043, 3.939, 8.414], [8.203, 4.44, 5.875], [8.79, 9.169, 9.456], [4.492, 3.251, 12.46], [1.748, 1.647, 11.308], [0.84, 8.902, 10.448], [4.459, 1.349, 6.879], [1.106, 10.078, 13.003], [0.972, 0.906, 5.602], [5.734, 7.619, 9.512], [0.024, 10.211, 6.18], [10.12, 5.527, 12.0], [4.045, 9.175, 6.649], [5.53, 2.335, 11.526], [6.815, 3.069, 7.658], [0.403, 8.743, 5.659], [2.076, 5.134, 8.019], [9.358, 0.05, 8.87], [3.682, 5.298, 8.241], [0.218, 3.483, 5.466], [10.279, 6.094, 5.776], [7.656, 1.917, 5.539], [5.509, 6.148, 10.148], [1.08, 7.465, 12.674], [7.826, 4.589, 12.127], [4.716, 0.962, 11.61], [0.621, 7.326, 6.399], [4.043, 5.492, 9.783], [1.872, 8.443, 20.004], [5.411, 9.116, 10.087], [1.618, 7.189, 17.57], [2.228, 7.192, 6.189], [0.465, 9.023, 12.044], [4.264, 2.882, 6.35], [7.805, 0.562, 6.404], [8.265, 0.832, 7.949], [0.345, 2.183, 10.788], [5.596, 2.881, 10.004], [6.568, 5.202, 9.332], [6.435, 10.212, 6.4], [4.238, 3.925, 7.607], [1.867, 7.094, 14.238], [4.31, 6.599, 7.488], [1.261, 6.446, 10.181], [3.308, 7.849, 7.198], [1.12, 5.987, 11.71], [1.152, 7.793, 9.284], [10.012, 1.037, 9.972], [7.058, 3.302, 6.087], [8.236, 8.677, 10.909], [2.295, 5.107, 12.292], [5.545, 3.432, 5.47], [0.199, 7.421, 7.984], [9.758, 2.655, 11.924], [7.434, 1.889, 20.185], [6.33, 5.414, 16.947], [4.162, 3.78, 23.008], [0.28, 3.782, 24.483], [1.914, 10.319, 15.027], [1.721, 3.711, 15.491], [5.578, 5.534, 22.526], [3.048, 5.529, 22.72], [2.722, 0.278, 24.531], [0.162, 1.094, 18.492], [6.826, 2.029, 24.109], [2.545, 3.866, 18.89], [8.299, 5.53, 22.721], [6.827, 9.028, 24.109], [3.913, 5.613, 18.64], [3.527, 2.116, 19.064], [7.075, 5.424, 19.749], [7.971, 7.278, 24.533], [5.531, 3.782, 24.481], [5.575, 2.032, 22.523], [4.998, 4.158, 16.093], [1.577, 9.027, 24.11], [8.836, 2.751, 18.111], [9.203, 3.865, 20.958], [1.577, 5.528, 24.111], [4.163, 7.28, 23.01], [0.157, 0.148, 15.931], [1.262, 4.607, 17.286], [1.576, 2.029, 24.109], [0.281, 0.282, 24.482], [2.056, 1.979, 14.349], [9.414, 3.78, 23.009], [9.413, 7.281, 23.009], [0.28, 7.284, 24.485], [0.326, 2.033, 22.525], [4.42, 7.31, 20.749], [4.592, 0.294, 20.938], [7.628, 4.414, 18.122], [10.456, 5.316, 20.366], [3.049, 9.028, 22.721], [3.434, 4.442, 14.737], [10.446, 8.982, 20.307], [7.972, 0.278, 24.531], [1.895, 5.776, 19.933], [7.411, 6.427, 15.43], [0.838, 3.432, 19.784], [2.721, 7.276, 24.533], [3.048, 2.031, 22.72], [9.732, 7.231, 20.903], [8.298, 9.03, 22.721], [4.392, 1.41, 17.316], [2.723, 3.779, 24.534], [5.852, 3.241, 18.328], [9.412, 0.28, 23.008], [8.232, 0.348, 16.934], [5.479, 2.003, 20.128], [9.658, 0.251, 20.882], [4.162, 0.28, 23.008], [5.53, 0.284, 24.482], [0.328, 5.534, 22.526], [8.299, 2.031, 22.719], [5.53, 7.283, 24.484], [5.295, 9.209, 19.89], [0.327, 9.033, 22.525], [9.166, 7.507, 16.318], [3.065, 0.222, 16.568], [6.827, 5.528, 24.11], [5.577, 9.033, 22.526], [8.685, 4.995, 16.256], [4.369, 3.822, 20.797], [7.973, 3.778, 24.533], [9.419, 2.089, 20.024], [3.192, 3.249, 16.898], [10.398, 2.71, 15.895], [2.736, 7.251, 18.919], [9.742, 8.941, 18.543], [9.775, 1.349, 16.968], [9.492, 5.589, 18.648], [1.679, 8.362, 15.149], [1.088, 5.802, 14.928], [4.064, 8.397, 18.45], [5.456, 2.319, 15.829], [7.018, 8.694, 19.216], [8.284, 6.685, 13.639], [3.434, 7.033, 13.77], [10.374, 6.035, 16.86], [4.916, 8.877, 13.118], [5.49, 0.383, 18.632], [5.472, 6.137, 11.759], [5.794, 5.294, 14.496], [7.052, 2.186, 12.086], [3.096, 1.481, 12.692], [5.263, 5.541, 20.321], [6.792, 9.429, 10.994], [6.754, 8.158, 16.172], [3.608, 10.36, 13.786], [4.267, 5.246, 13.081], [8.064, 8.857, 17.495]]}, "structure_after_r2SCAN": {"cell_angstrom": [10.5, 10.5, 30.0], "elements": "O Si Si O O Si Si O O Si O O Si O O O O O Si O O O O O O O O O Si O O Si O O O Si Si O O O Si O O O Si O O Si O O Si Si Si O Si O O O O Si O O Si Si Si O Si Si O O O O O O Hf O Hf Hf O O O O Hf Hf O Hf O O O O O O Hf Hf O O Hf Hf O O Hf O O Hf Hf O O O O Hf Hf O O Hf O O Hf O O O O O Hf O O Hf O Hf O Hf O O O O Hf O O O Hf O O O O Hf O O W O W O O O O O O O O Sn Sn O O O O Sn Sn O O O Sn Sn", "tags": "01110100000101101000111101010101000000001111011110100011100101011101100111221122212122111222121122112212222111121121112212121211122222121122112111111111111111111111111111", "positions_angstrom": [[0.079, 10.281, 7.818], [8.276, 3.14, 11.55], [8.568, 6.022, 12.188], [0.776, 3.541, 9.944], [1.404, 2.57, 7.614], [6.803, 3.596, 9.176], [5.028, 10.358, 7.182], [2.867, 2.865, 5.504], [10.083, 4.404, 7.838], [9.795, 4.608, 6.226], [2.537, 8.238, 8.586], [8.184, 3.195, 9.922], [1.362, 2.436, 5.993], [9.289, 9.118, 12.03], [4.161, 8.956, 11.09], [9.0, 10.304, 5.659], [8.182, 7.045, 10.952], [5.268, 10.115, 8.761], [1.043, 3.939, 8.414], [8.203, 4.44, 5.875], [8.724, 9.195, 9.453], [4.491, 3.298, 12.422], [1.781, 1.667, 11.27], [0.798, 8.943, 10.401], [4.459, 1.349, 6.879], [1.043, 10.171, 12.93], [0.972, 0.906, 5.602], [5.724, 7.622, 9.489], [0.024, 10.211, 6.18], [10.123, 5.55, 12.014], [4.045, 9.175, 6.649], [5.552, 2.334, 11.532], [6.815, 3.069, 7.658], [0.403, 8.743, 5.659], [2.076, 5.134, 8.019], [9.358, 0.05, 8.87], [3.682, 5.298, 8.241], [0.218, 3.483, 5.466], [10.279, 6.094, 5.776], [7.656, 1.917, 5.539], [5.511, 6.153, 10.133], [1.06, 7.555, 12.613], [7.825, 4.592, 12.093], [4.709, 0.976, 11.666], [0.621, 7.326, 6.399], [4.05, 5.493, 9.786], [1.559, 8.706, 19.86], [5.42, 9.111, 10.055], [1.369, 7.42, 17.459], [2.228, 7.192, 6.189], [0.414, 9.093, 11.985], [4.264, 2.882, 6.35], [7.805, 0.562, 6.404], [8.265, 0.832, 7.949], [0.354, 2.186, 10.774], [5.614, 2.855, 10.005], [6.572, 5.193, 9.356], [6.435, 10.212, 6.4], [4.238, 3.925, 7.607], [1.811, 7.254, 14.173], [4.31, 6.599, 7.488], [1.244, 6.478, 10.168], [3.308, 7.849, 7.198], [1.1, 6.046, 11.693], [1.14, 7.815, 9.262], [10.018, 1.023, 9.986], [7.058, 3.302, 6.087], [8.208, 8.668, 10.897], [2.308, 5.206, 12.274], [5.545, 3.432, 5.47], [0.199, 7.421, 7.984], [9.773, 2.656, 11.922], [7.196, 2.356, 20.025], [6.222, 5.676, 16.9], [3.827, 4.074, 22.86], [-0.055, 4.076, 24.334], [1.686, 10.504, 14.991], [1.598, 3.924, 15.43], [5.242, 5.828, 22.377], [2.713, 5.823, 22.572], [2.387, 0.572, 24.382], [0.003, 1.283, 18.394], [6.491, 2.323, 23.96], [2.344, 4.117, 18.829], [7.964, 5.824, 22.572], [6.492, 9.322, 23.96], [3.69, 5.9, 18.502], [3.294, 2.34, 18.987], [6.81, 5.644, 19.696], [7.636, 7.572, 24.384], [5.196, 4.077, 24.332], [5.24, 2.326, 22.375], [4.874, 4.332, 16.12], [1.242, 9.321, 23.962], [8.671, 2.946, 17.992], [8.965, 4.169, 20.806], [1.241, 5.822, 23.962], [3.828, 7.574, 22.861], [-0.066, 0.25, 15.866], [1.066, 4.817, 17.189], [1.241, 2.323, 23.96], [-0.054, 0.576, 24.333], [1.994, 2.116, 14.277], [9.079, 4.074, 22.86], [9.078, 7.575, 22.86], [-0.055, 7.578, 24.336], [-0.009, 2.327, 22.376], [4.1, 7.594, 20.601], [4.302, 0.572, 20.798], [7.447, 4.64, 18.1], [10.228, 5.632, 20.278], [2.714, 9.322, 22.572], [3.347, 4.627, 14.7], [10.136, 9.274, 20.169], [7.637, 0.572, 24.383], [1.664, 6.033, 19.819], [7.288, 6.567, 15.313], [0.618, 3.674, 19.693], [2.386, 7.57, 24.385], [2.713, 2.325, 22.571], [9.443, 7.519, 20.755], [7.963, 9.324, 22.572], [4.154, 1.62, 17.231], [2.387, 4.073, 24.386], [5.589, 3.521, 18.147], [9.077, 0.574, 22.859], [8.021, 0.59, 16.787], [5.173, 2.278, 20.053], [9.306, 0.54, 20.732], [3.827, 0.574, 22.859], [5.195, 0.578, 24.333], [-0.008, 5.828, 22.378], [7.964, 2.325, 22.57], [5.195, 7.577, 24.336], [5.04, 9.469, 19.772], [-0.008, 9.327, 22.376], [8.95, 7.698, 16.215], [2.828, 0.417, 16.506], [6.492, 5.822, 23.962], [5.242, 9.327, 22.377], [8.556, 5.157, 16.157], [4.045, 4.121, 20.629], [7.637, 4.072, 24.384], [9.314, 2.392, 19.916], [3.021, 3.478, 16.85], [10.323, 2.843, 15.807], [2.486, 7.532, 18.819], [9.43, 9.182, 18.408], [9.602, 1.532, 16.88], [9.252, 5.842, 18.553], [1.66, 8.528, 15.066], [1.035, 5.972, 14.82], [3.776, 8.711, 18.331], [5.194, 2.484, 15.711], [6.669, 8.856, 18.939], [8.226, 6.745, 13.55], [3.417, 7.218, 13.665], [10.178, 6.242, 16.799], [4.572, 8.922, 13.04], [5.301, 0.671, 18.557], [5.446, 6.241, 11.753], [5.718, 5.399, 14.446], [7.067, 2.186, 12.096], [3.097, 1.625, 12.69], [4.987, 5.838, 20.192], [6.739, 9.381, 11.049], [6.57, 8.393, 15.848], [3.533, 10.426, 13.787], [4.248, 5.286, 13.037], [7.804, 9.095, 17.297]]}, "run_times": ["melt and quench of 2 cells with the learned potential PET-MAD, 64 runs (170 atoms): 2,104 to 5,144 s each on 4 vCPUs (AMD EPYC, Intel Xeon).", "r²SCAN relaxation, 128 runs (170 atoms): 124 to 938 s each on 16 vCPUs (AMD EPYC, Intel Xeon).", "HSE06 single point, 3 runs (170 atoms): 432 to 1,078 s each on 16 vCPUs (AMD EPYC, Intel Xeon)."]}